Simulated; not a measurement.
{"formula": "Cd2ZnS3", "space_group": "Imm2", "property": "point defect", "of": {"defect": "Zn on Cd's site"}, "method": {"name": "HSE06 supercell at one k-point, with the atoms held where r²SCAN left them after a search in PBEsol, and corrected for its size", "program": "VASP 6.6.1, with our DFT code for the band gap and the permittivities, and pydefect 0.10.1 for the correction"}, "notes": ["Charges from +2 to −2 were calculated, in a supercell of 48 atoms whose images lie 9.9 Å apart. There, at one mean-value k-point, away from Γ, VASP relaxed 17 defect structures with PBEsol, and then, with r²SCAN, the best at each charge that the defect held. A relaxation stops, often at its first step in the second functional, once it is predicted to gain under 4 meV more in the first or 8 meV in the second, and that gain is counted. One that runs out of steps may have up to 50 meV left. The size correction (after Kumagai and Oba) uses a static permittivity of 8.9 to 9.2 by axis.", "VASP then ran HSE06 on one of the defect's structures and on the perfect cell, with the atoms held. Those are the states that were stable in r²SCAN or might become so, and the hybrid hasn't tested any other charge. The valence-band top is the perfect cell's highest level, moved by r²SCAN's step from its k-point to the true top, and the gap of 2.4 eV is HSE06's by our DFT code.", "An electron that might trap itself beside it wasn't sought. Only the nearest neighbours are listed, so longer bonds may be left out.", "The remaining notes are on the crystal's structure and ground state.", "The gap in r²SCAN is typically 20 to 30% too narrow, by our tests."], "values": {"host_band_gap_eV": 2.37, "stable_charges": [0], "transition_levels": []}, "structure": {"cell": {"a": 4.013, "b": 12.119, "c": 5.743}, "sites": [["Cd", "4d", 0, 0.3368, 0], ["Zn", "2a", 0, 0, 0.0013], ["S", "2b", 0, 0.5, 0.7219], ["S", "4d", 0, 0.1578, 0.7689]], "relaxed_in": "r²SCAN", "starting_structure": "a calculated one from the Alexandria database"}, "ground_state": {"method": "r²SCAN", "program": "our DFT code", "energy_above_hull_meV_per_atom": 12, "magnetic_order": "none"}, "notes_on_the_results": {"notes": ["The defect is neutral at every Fermi level, with no level found in the gap. No positive state was found to be stable in the gap. No negative state was found to be stable in the gap.", "Counting from the valence-band top, the study from r²SCAN's energies, in the same gap, has no level in the gap.", "At a charge of 0, it has 4 S at 2.36 to 2.39 Å, where Cd had 4 S at 2.54 Å."], "on_the_method": {"known_error": "This sort of defect wasn't checked systematically, but donors' levels deeper than 0.1 eV were 0.3 eV from measured ones on average, and anion vacancies' 0.5 eV."}}, "run_times": {"this_property": ["Our DFT code, r²SCAN single point (6 atoms, 64 k-points): 4 s on 4 vCPUs (Intel Xeon 6975P-C).", "Our DFT code, HSE06 single point (6 atoms, 72 k-points): 13 s on 16 vCPUs (AMD EPYC).", "Our DFT code, r²SCAN single point with band energies (6 atoms, 135 k-points, bands at 4 k-points): 7 s on 4 vCPUs (Intel Xeon 6975P-C).", "Our DFT code, r²SCAN DFPT Γ-point phonons, permittivity and Born charges with their ground state (6 atoms, 120 k-points, 540-point k-mesh for the density and further k-points of its own for the field's response): 2.2 min on 4 vCPUs (Intel Xeon 6975P-C).", "pydefect, finite-size charge corrections, 17 runs: 1 to 3 s each on 4 vCPUs, summing to 27 s.", "Its runs, timed or not, include those on the perfect crystal, and the semilocal search for the defect's structures."]}}